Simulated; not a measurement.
{"formula": "Pb5ZrTi4O15", "space_group": "Cmm2", "property": "point defect", "of": {"defect": "Ti on Zr's site"}, "method": {"name": "r²SCAN supercell at one k-point, searched from several starting structures in PBEsol, corrected for its size, and set against HSE06's band edges", "program": "VASP 6.6.1, with our DFT code for the band edges and the permittivity, and pydefect 0.10.1 for the correction"}, "notes": ["Charges from +2 to −2 were calculated, in a supercell of 100 atoms whose images lie 10.4 Å apart. There, at one mean-value k-point, away from Γ, VASP relaxed 16 defect structures with PBEsol, and then, with r²SCAN, the best at each charge that the defect held. A relaxation stops, often at its first step in the second functional, once it is predicted to gain under 4 meV more in the first or 8 meV in the second, and that gain is counted. One that runs out of steps may have up to 50 meV left. The size correction (after Kumagai and Oba) uses a static permittivity of 19 to 84 by axis.", "Where Ti has a partly filled d or f shell, its levels are less sure, since r²SCAN misplaces such a shell.", "O₂ is taken as no richer than at 1000 K and 1 bar, and all else is at 0 K.", "The remaining notes are on the crystal's structure and ground state.", "The gap in r²SCAN is typically 20 to 30% too narrow, by our tests."], "caution": "Some of these results are doubtful; see the notes after them.", "values": {"host_band_gap_eV": 3.21, "stable_charges": [0], "further_charges_may_be_stable": true, "transition_levels": [], "formation_energy_with_fermi_level_at_valence_band_top_eV": {"0": 0.02, "-1": 3.36}, "formation_energy_with_fermi_level_in_mid_gap_eV": 0.02, "growth_for_these_energies": {"favours_the_defect": "most", "chemical_potentials_from_elements_at_0_K_eV": {"Ti": -8.03, "Zr": -9.03}, "in_equilibrium_with": ["the phases into which the crystal would decompose, in its place", "solid PbO from the Materials Project", "solid ZrO₂ from the Materials Project", "solid PbTiO₃ from the Materials Project"]}}, "structure": {"cell": {"a": 5.526, "b": 27.645, "c": 4.381}, "sites": [["Pb", "2a", 0, 0, 0], ["Pb", "4e", 0, 0.2004, -0.0056], ["Pb", "4e", 0, 0.3974, 0.9962], ["Zr", "2b", 0, 0.5, 0.4433], ["Ti", "4e", 0, 0.1025, 0.4478], ["Ti", "4e", 0, 0.2991, 0.4461], ["O", "2b", 0, 0.5, 0.8924], ["O", "4c", 0.25, 0.25, 0.3507], ["O", "4e", 0, 0.103, 0.8459], ["O", "4e", 0, 0.2997, 0.8443], ["O", "8f", 0.2403, 0.0529, 0.3517], ["O", "8f", 0.2484, 0.3485, 0.3477]], "relaxed_in": "r²SCAN", "starting_structure": "a calculated one from the Materials Project"}, "ground_state": {"method": "r²SCAN", "program": "our DFT code", "energy_above_hull_meV_per_atom": 10, "magnetic_order": "none"}, "notes_on_the_results": {"notes": ["Aligned by the mean electrostatic potential, HSE06's valence-band top lies 0.38 eV below r²SCAN's, and its conduction-band bottom 0.53 eV above r²SCAN's, whose gap is 2.29 eV with the supercell's settings. These values leave out spin–orbit coupling, which narrows the ground state's gap by 0.03 eV. Unless it is said below, a deep level stays put while those edges move, so its depth changes by that edge's shift.", "No negative state was found to be stable in the gap (though the crossing (0/−1) lies only 0.13 eV inside the conduction band).", "At a charge of 0, it has 5 O at 1.78 to 2.00 Å, where Zr had 5 O at 1.97 to 2.09 Å. At a charge of +2, it has 5 O at 1.77 to 2.02 Å, where Zr had 5 O at 1.97 to 2.09 Å.", "These energies put the crystal 10 meV per atom above its competing phases of other formulas, which is within the functional's error, so it is taken as level with them, which narrows the chemical potentials' range or fixes them.", "At a charge of +2, but for the move of the valence-band top to HSE06's, holes are bound hardly more deeply than in the perfect crystal, if at all, and may lie on the host. So that charge isn't counted. Whether a charge more positive than 0 is stable isn't known, since that turns on an energy that this method can't give.", "These numbers aren't settled, and are only for information. With the Fermi level at the valence-band top, the formation energy came out at 0.01 eV at a charge of +2 and 0.58 eV at +1. Counted from the valence-band top, the runs put the level (+2/0) at 0.01 eV.", "At a charge of −1, where it isn't stable, the last carriers may be the band's own, which only so small a cell holds near the defect. An electron that might trap itself beside it wasn't sought. This Ti has no valence electron left to give once the defect's charge is 0, so at +2 the further holes are on the host's atoms. Only the nearest neighbours are listed, so longer bonds may be left out. In such a compound of Pb and Ti, HSE06's gap may be too wide as well as too narrow, and the levels' depths err with it. The edges' error also passes into the formation energies of charged states, and of those with a shallow or localised carrier."], "on_the_method": {"known_error": "This sort of defect wasn't checked systematically, but donors' levels deeper than 0.1 eV were 0.4 eV from measured ones on average, and anion vacancies' 0.6 eV; formation energies were 0.5 eV off for Schottky and Frenkel pairs, nearly all in halides, and a like calculation of neutral oxygen vacancies was 0.8 eV off."}}, "run_times": {"this_property": ["Our DFT code, r²SCAN single point (25 atoms, 30 k-points): 22 s on 4 vCPUs (AMD EPYC).", "Our DFT code, HSE06 single point with band energies (25 atoms, 30 k-points, bands at 4 k-points): 4.1 min on 16 vCPUs (AMD EPYC).", "Our DFT code, r²SCAN single point with band energies (25 atoms, 72 k-points, bands at 4 k-points): 44 s on 4 vCPUs (AMD EPYC).", "Our DFT code, r²SCAN DFPT Γ-point phonons, permittivity and Born charges with their ground state (25 atoms, 30 k-points, further k-points of its own for the field's response): 2.4 min on 16 vCPUs (AMD EPYC).", "Our DFT code, r²SCAN DFPT Γ-point phonons with their ground state (25 atoms, 100 k-points): 3.1 min on 16 vCPUs (AMD EPYC).", "pydefect, finite-size charge corrections, 21 runs: 2 to 10 s each on 4 vCPUs, summing to 80 s.", "Its runs, timed or not, include those on the perfect crystal, and any on an element, but not those behind its hull of competing phases."]}}